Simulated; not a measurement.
{"material": "amorphous SiO₂/largely crystalline HfO₂ with an oxide layer of 50% Ga and 50% Ti", "family": "dipole layers between amorphous silica and largely crystalline hafnia", "design": {"dopant": "Ga", "codopant": "Ti", "share": 50}, "added_cations_1e14_per_cm2": {"Ga": 3.63, "Ti": 3.63}, "method": "Learned potentials made this structure. NEP89 quenched the two films, and PET-MAD relaxed them, and then, with every mass set to 25 u, melted the middle of the stack at 5000 K, held it at 3200 K for 4.5 ps, cooled it to 1400 K in 9 ps and then to 100 K, and relaxed it. r²SCAN at 500 eV (PAW, Γ point, dipole correction) then relaxed it for up to 12 steps, towards 0.12 eV/Å. Atoms tagged 0 stayed where the potentials put them, and those tagged 2 moved as one body. The undoped stacks' and crystalline oxides' values were calculated beforehand in the DFT code, with the same PAW files. A threshold shift is the vacuum step of a blank, which is the same stack with a layer of HfO₂, less this stack's.", "check_against_measurements": "This method missed its check: for six elements, differences between mean shifts were 0.32 V off, where 0.25 was allowed and predicting no change gives 0.44. That supports a large change's direction, and not its size. The other quantities are unchecked. No measured shift was compared for Ga. Measured with Ti alone, in other stacks: about +0.25 V for 1 nm of its oxide (Maeng et al., Applied Physics Letters 96, 082905, 2010).", "limits": "There is no silicon channel, gate metal or fixed charge, and the layer was put at the interface by hand. The potentials have no explicit long-range electrostatics. PET-MAD's energies favour large dipoles more than r²SCAN's do, so it probably exaggerates differences between layers. The slab's free faces can set its gap. The melt's height is fixed by an assumed volume for each oxide, which the added thickness mostly repeats.", "note": "This is one small glass. Its step scatters from glass to glass by 0.6 to 1.2 V, depending on the layer, so only the mean of many is a prediction. A state's shares are as the DFT code divides it among the atoms, and another division would give other shares.", "zero_of_the_shifts": "The blank only adds HfO₂ to HfO₂, which should shift nothing, yet its vacuum step lies 0.26 ± 0.05 V from that of the stack with no layer, for an unknown cause. So the zero of these shifts is unsure by about that much, and those from the blank were mostly more negative than the measured ones.", "threshold_shift_of_all_cells_V": {"mean": 0.102, "standard_error": 0.063, "cells": 127, "mean_from_the_stack_with_no_layer": 0.364}, "r2SCAN": {"vacuum_step_hafnia_less_silica_eV": -2.127, "slab_gap_eV": 3.242, "highest_filled_state_shares": {"O": 0.96, "Si": 0.04, "Hf": 0.0, "Ga": 0.0, "Ti": 0.0}, "lowest_empty_state_shares": {"O": 0.18, "Si": 0.0, "Hf": 0.03, "Ga": 0.0, "Ti": 0.79}, "threshold_shift_V": 1.111, "largest_force_left_eV_per_angstrom": 0.107, "dopants": {"Ga": {"effective_coordination_number": 4.43, "oxygen_bond_angstrom": 1.896, "share_of_its_oxygens_on_Si": 0.27, "share_of_its_oxygens_on_Hf": 0.73}, "Ti": {"effective_coordination_number": 4.5, "oxygen_bond_angstrom": 1.864, "share_of_its_oxygens_on_Si": 0.53, "share_of_its_oxygens_on_Hf": 0.53}}, "Si_O_Si_bridges": 40, "oxygens_on_one_Si": 16, "O_O_bonds": 0}, "structure_from_the_learned_potentials": {"cell_angstrom": [10.5, 10.5, 29.0], "elements": "O Si O O O Si Si Si Si O O Si O O O O Si O O O O O O Si O Si O O O O O Si O O O O Si O O Si O O Si O Si Si O O O Si Si Si Si O Si Si O Si O O O Si Si O O O O O O O O O O Hf O O O Hf Hf Hf O O O Hf O O O O Hf Hf Hf Hf O Hf Hf O O O O O Hf Hf O O O Hf Hf Hf O O O O O O O Hf O O O O O O O Hf O O Hf Hf Hf O O Hf O O O O Hf O O O O O O Hf O Ga O O Ga O O O Ti O Ga O O O Ti O Ti Ti Ga O O O", "tags": "1001110111111100000110001101011101111010101110000101000111010000011100012222111221212111111121221122212122212222111211122112121221112211221122121111111111111111111111", "positions_angstrom": [[3.634, 9.257, 17.828], [4.524, 10.298, 5.94], [1.972, 4.996, 6.486], [3.104, 0.017, 9.773], [1.79, 3.812, 10.43], [0.953, 0.294, 12.663], [3.104, 3.962, 7.056], [8.41, 2.802, 11.786], [4.701, 9.078, 11.578], [9.55, 6.749, 10.531], [8.658, 3.633, 13.149], [1.903, 8.115, 11.803], [1.596, 1.329, 11.453], [9.976, 10.384, 12.245], [4.598, 0.019, 7.578], [3.506, 0.895, 5.277], [0.924, 6.164, 6.951], [7.426, 4.479, 6.333], [9.435, 8.549, 8.65], [9.916, 2.737, 11.123], [7.868, 1.282, 12.021], [1.912, 10.171, 6.882], [0.801, 6.593, 8.521], [9.848, 1.529, 6.284], [4.126, 4.412, 13.804], [8.523, 5.051, 13.888], [3.828, 8.836, 5.716], [1.369, 6.919, 12.741], [4.62, 3.964, 6.389], [1.149, 3.58, 12.974], [4.371, 4.521, 11.089], [10.475, 7.58, 9.495], [3.237, 8.404, 8.235], [3.544, 2.386, 12.386], [4.329, 10.112, 15.401], [2.029, 5.004, 15.23], [3.39, 1.146, 10.998], [7.57, 10.186, 7.533], [4.219, 2.484, 15.49], [2.565, 8.672, 6.76], [5.58, 8.61, 12.871], [9.697, 3.078, 6.691], [3.253, 10.301, 16.545], [1.017, 8.361, 10.453], [4.597, 3.633, 12.447], [2.15, 1.126, 6.16], [9.974, 0.565, 7.598], [9.91, 5.659, 6.568], [6.497, 2.114, 6.92], [3.364, 3.852, 9.969], [7.138, 0.727, 6.35], [8.583, 10.45, 11.421], [8.919, 4.444, 7.039], [8.658, 4.427, 8.658], [4.135, 9.626, 8.863], [7.298, 4.619, 9.549], [5.252, 9.116, 9.986], [0.952, 2.987, 11.518], [6.092, 4.233, 8.536], [3.466, 8.011, 11.441], [2.488, 2.455, 7.056], [8.942, 10.105, 8.416], [6.124, 3.7, 6.992], [1.508, 7.546, 6.277], [8.492, 1.073, 5.505], [7.432, 3.564, 10.76], [8.785, 0.287, 9.855], [7.012, 6.091, 10.181], [3.309, 4.565, 8.522], [6.03, 0.002, 5.404], [0.724, 1.404, 5.427], [3.854, 2.308, 9.916], [3.528, 2.701, 21.905], [5.278, 3.818, 22.186], [0.031, 5.228, 21.704], [5.271, 5.189, 23.655], [0.465, 6.102, 17.798], [6.919, 0.042, 19.59], [7.181, 5.206, 19.617], [7.03, 1.235, 23.296], [7.028, 10.478, 21.714], [7.654, 4.466, 17.761], [1.776, 10.438, 23.668], [4.866, 2.655, 17.427], [7.025, 7.952, 21.897], [5.151, 9.312, 20.059], [1.875, 9.211, 19.872], [10.394, 8.745, 18.273], [1.724, 7.684, 18.223], [3.59, 0.115, 19.548], [10.423, 5.226, 19.555], [1.554, 2.632, 18.332], [3.516, 5.229, 21.705], [8.593, 2.635, 17.405], [8.781, 3.816, 22.189], [8.774, 5.191, 23.656], [1.869, 1.242, 19.785], [3.305, 3.753, 18.146], [8.783, 10.439, 23.666], [5.278, 10.439, 23.669], [5.275, 9.069, 22.196], [3.395, 5.234, 19.559], [3.525, 10.477, 21.712], [3.666, 6.828, 18.349], [0.03, 2.702, 21.907], [3.521, 6.48, 23.29], [1.778, 3.819, 22.193], [0.156, 10.339, 19.511], [0.029, 10.479, 21.708], [0.024, 7.953, 21.9], [5.282, 2.382, 23.716], [1.77, 7.632, 23.72], [8.775, 4.052, 20.163], [5.28, 4.36, 19.982], [8.057, 1.454, 18.833], [3.529, 1.232, 23.296], [5.25, 4.574, 16.486], [8.789, 6.589, 19.575], [8.189, 6.284, 12.893], [1.78, 2.381, 23.723], [5.276, 7.629, 23.718], [9.758, 5.346, 14.862], [1.695, 10.107, 16.256], [7.023, 6.482, 23.285], [10.307, 3.627, 18.159], [7.02, 5.228, 21.7], [2.455, 3.295, 14.455], [8.776, 9.07, 22.192], [0.03, 1.23, 23.296], [0.156, 1.06, 17.914], [1.089, 7.543, 15.886], [6.686, 5.993, 16.55], [7.032, 2.703, 21.902], [8.771, 7.632, 23.717], [7.17, 4.935, 14.841], [1.678, 3.982, 20.018], [1.774, 9.07, 22.193], [3.523, 7.952, 21.906], [5.276, 1.302, 19.107], [8.475, 7.132, 16.769], [1.774, 5.19, 23.667], [8.779, 2.382, 23.723], [8.773, 9.526, 20.061], [0.024, 6.484, 23.29], [4.295, 0.128, 11.916], [4.907, 8.545, 14.594], [1.5, 2.528, 16.191], [6.26, 6.599, 18.499], [8.593, 8.082, 18.446], [1.836, 9.48, 12.709], [6.018, 3.119, 13.066], [9.298, 1.66, 15.804], [8.001, 7.134, 11.322], [6.968, 9.106, 18.199], [10.1, 6.486, 16.219], [5.673, 7.706, 16.129], [1.664, 6.494, 19.844], [7.931, 8.975, 11.496], [0.49, 1.06, 15.868], [6.654, 2.451, 16.338], [5.765, 3.468, 14.904], [1.977, 6.663, 14.5], [5.224, 8.095, 18.007], [3.524, 7.389, 14.5], [1.061, 1.108, 14.044], [3.332, 1.151, 17.553]]}, "structure_after_r2SCAN": {"cell_angstrom": [10.5, 10.5, 29.0], "elements": "O Si O O O Si Si Si Si O O Si O O O O Si O O O O O O Si O Si O O O O O Si O O O O Si O O Si O O Si O Si Si O O O Si Si Si Si O Si Si O Si O O O Si Si O O O O O O O O O O Hf O O O Hf Hf Hf O O O Hf O O O O Hf Hf Hf Hf O Hf Hf O O O O O Hf Hf O O O Hf Hf Hf O O O O O O O Hf O O O O O O O Hf O O Hf Hf Hf O O Hf O O O O Hf O O O O O O Hf O Ga O O Ga O O O Ti O Ga O O O Ti O Ti Ti Ga O O O", "tags": "1001110111111100000110001101011101111010101110000101000111010000011100012222111221212111111121221122212122212222111211122112121221112211221122121111111111111111111111", "positions_angstrom": [[3.227, 9.232, 17.686], [4.524, 10.298, 5.94], [1.972, 4.996, 6.486], [3.06, 0.004, 9.739], [1.686, 3.742, 10.296], [0.847, 0.296, 12.59], [3.104, 3.962, 7.056], [8.306, 2.753, 11.736], [4.626, 9.086, 11.566], [9.549, 6.744, 10.532], [8.516, 3.574, 13.106], [1.828, 8.142, 11.776], [1.478, 1.299, 11.363], [9.868, 10.329, 12.245], [4.598, 0.019, 7.578], [3.506, 0.895, 5.277], [0.924, 6.164, 6.951], [7.426, 4.479, 6.333], [9.435, 8.549, 8.65], [9.797, 2.684, 11.051], [7.755, 1.241, 11.982], [1.912, 10.171, 6.882], [0.801, 6.593, 8.521], [9.848, 1.529, 6.284], [3.953, 4.372, 13.773], [8.301, 4.984, 13.831], [3.828, 8.836, 5.716], [1.211, 6.938, 12.649], [4.62, 3.964, 6.389], [1.009, 3.632, 12.827], [4.226, 4.519, 11.087], [10.464, 7.581, 9.485], [3.237, 8.404, 8.235], [3.371, 2.365, 12.338], [4.004, 10.126, 15.315], [1.81, 5.004, 15.129], [3.305, 1.132, 10.96], [7.57, 10.186, 7.533], [3.923, 2.428, 15.413], [2.565, 8.672, 6.76], [5.464, 8.621, 12.883], [9.697, 3.078, 6.691], [2.882, 10.3, 16.416], [0.978, 8.418, 10.417], [4.43, 3.602, 12.417], [2.15, 1.126, 6.16], [9.974, 0.565, 7.598], [9.91, 5.659, 6.568], [6.497, 2.114, 6.92], [3.284, 3.821, 9.936], [7.138, 0.727, 6.35], [8.489, 10.413, 11.4], [8.919, 4.444, 7.039], [8.658, 4.427, 8.658], [4.135, 9.626, 8.863], [7.291, 4.618, 9.529], [5.227, 9.122, 10.0], [0.837, 2.959, 11.404], [6.092, 4.233, 8.536], [3.39, 8.02, 11.425], [2.488, 2.455, 7.056], [8.942, 10.105, 8.416], [6.124, 3.7, 6.992], [1.508, 7.546, 6.277], [8.492, 1.073, 5.505], [7.342, 3.553, 10.734], [8.755, 0.269, 9.854], [7.0, 6.101, 10.128], [3.309, 4.565, 8.522], [6.03, 0.002, 5.404], [0.724, 1.404, 5.427], [3.818, 2.293, 9.899], [3.103, 2.701, 21.753], [4.853, 3.818, 22.034], [-0.394, 5.228, 21.552], [4.846, 5.189, 23.503], [0.097, 6.099, 17.686], [6.517, 0.029, 19.444], [6.78, 5.182, 19.466], [6.606, 1.235, 23.143], [6.604, 10.478, 21.562], [7.312, 4.457, 17.636], [1.352, 10.438, 23.515], [4.501, 2.646, 17.341], [6.6, 7.952, 21.744], [4.734, 9.291, 19.908], [1.454, 9.221, 19.718], [9.989, 8.752, 18.127], [1.348, 7.689, 18.103], [3.172, 0.104, 19.407], [10.02, 5.229, 19.41], [1.166, 2.634, 18.202], [3.091, 5.229, 21.552], [8.244, 2.602, 17.292], [8.357, 3.816, 22.037], [8.35, 5.191, 23.504], [1.449, 1.235, 19.652], [2.918, 3.741, 18.013], [8.358, 10.439, 23.514], [4.854, 10.439, 23.517], [4.851, 9.069, 22.044], [2.987, 5.227, 19.411], [3.1, 10.477, 21.56], [3.282, 6.817, 18.22], [-0.394, 2.702, 21.754], [3.097, 6.48, 23.138], [1.354, 3.819, 22.04], [-0.275, 10.35, 19.348], [-0.395, 10.479, 21.556], [-0.401, 7.953, 21.747], [4.857, 2.382, 23.563], [1.346, 7.632, 23.567], [8.372, 4.038, 20.02], [4.867, 4.337, 19.83], [7.727, 1.4, 18.725], [3.105, 1.232, 23.143], [4.947, 4.529, 16.383], [8.384, 6.58, 19.427], [8.017, 6.23, 12.843], [1.356, 2.381, 23.571], [4.851, 7.629, 23.565], [9.519, 5.276, 14.822], [1.325, 10.137, 16.101], [6.598, 6.482, 23.133], [9.926, 3.626, 18.034], [6.596, 5.228, 21.548], [2.216, 3.287, 14.368], [8.351, 9.07, 22.04], [-0.395, 1.23, 23.144], [-0.242, 1.076, 17.742], [0.792, 7.544, 15.806], [6.354, 5.969, 16.409], [6.607, 2.703, 21.75], [8.347, 7.632, 23.564], [6.932, 4.862, 14.76], [1.277, 3.982, 19.876], [1.349, 9.07, 22.041], [3.099, 7.952, 21.753], [4.884, 1.289, 19.013], [8.127, 7.12, 16.616], [1.35, 5.19, 23.514], [8.355, 2.382, 23.57], [8.359, 9.492, 19.926], [-0.401, 6.484, 23.137], [4.211, 0.136, 11.897], [4.649, 8.582, 14.522], [1.162, 2.56, 16.071], [5.884, 6.58, 18.357], [8.196, 8.07, 18.292], [1.758, 9.504, 12.696], [5.836, 3.056, 13.03], [8.964, 1.721, 15.634], [7.974, 7.118, 11.277], [6.573, 9.095, 18.055], [9.779, 6.503, 16.099], [5.352, 7.694, 16.032], [1.271, 6.496, 19.725], [7.814, 8.953, 11.477], [0.147, 1.111, 15.7], [6.321, 2.382, 16.312], [5.508, 3.394, 14.844], [1.724, 6.671, 14.429], [4.839, 8.071, 17.871], [3.254, 7.435, 14.437], [0.901, 1.194, 13.926], [2.953, 1.136, 17.444]]}, "run_times": ["melt and quench of 2 cells with the learned potential PET-MAD, 64 runs (166 atoms): 3,446 to 5,649 s each on 4 vCPUs (AMD EPYC).", "r²SCAN relaxation, 128 runs (166 atoms): 92 to 744 s each on 16 vCPUs (AMD EPYC, Intel Xeon).", "HSE06 single point, 4 runs (166 atoms): 446 to 1,304 s each on 16 vCPUs (AMD EPYC, Intel Xeon)."]}